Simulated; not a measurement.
{"material": "amorphous As₂₉Te₇₁", "family": "infrared chalcogenide glasses", "design": {"base": "Te", "second": "As", "second_percent": 29, "third": null, "third_percent": 0, "fourth": null, "fourth_percent": 0}, "nominal_atomic_percent": {"As": 29.0, "Te": 71.0}, "method": "One cell of this glass, which learned potentials quenched from the melt and DFT then relaxed. One cell's values scatter about the glass's. The melts were cooled under a load, which was chosen to bring six trial glasses near their measured densities. So fast a quench leaves more disorder than a real glass has, and the composition may really crystallise or unmix. VASP then calculated the cells in r²SCAN+rVV10 at one k-point, without spin. A cell counts as relaxed if no force is over 0.15 eV/Å. A learned potential proposes how the ions follow a strain or a field, and directions in which it slides are pinned. That can leave one cell's modulus a fifth too high. The moduli are Voigt's averages, an upper bound. Neighbours are counted within 0.4 Å of the sum of their covalent radii but not across four-membered rings, and their means are over the atoms. The mean bond length averages each kind of bond's median. The formation energy is from the elements' crystals and molecules, whose runs had their own cutoff and k-meshes, with no correction. The electrons' responses are plain r²SCAN's. The spectrum is of independent electrons on a finer mesh, with the empty bands raised by HSE06's shift. Tauc's line is fitted where α is 100,000 to 400,000 per cm. The index is at 1550 nm, from that spectrum alone. The index leaves out the defects' absorption, below the Tauc gap or under 0.25 eV in r²SCAN. A nearly gapless cell's index can be a fifth from the others'.", "check_against_measurements": {"summary": "Against measurements on chalcogenide films and glasses, this method's mean error, and its root-mean-square error in a change, were: density 3% low and 4% (32 cases, and 1 with no value); Young's modulus 14% low and 20% (32 cases); index 7% high and 11% (18 cases); dielectric constant κ 4% high and 24% (8 cases, and 2 with no value); Tauc gap 22% low and 29% (27 cases). Over amorphous materials of all sorts, they were 1% high and 2% for 50 bond lengths, and 1% high and 13% for 53 coordination numbers. Between like materials the Tauc gap did no better than predicting no change. There were too few cases to judge dielectric constant κ. No formation energy or thermal conductivity was compared.", "properties": {"density": {"bar": "met", "least_change_taken_as_resolved": "10%"}, "Young's modulus": {"bar": "missed, with an error in a change of 20%, against a bar of 13% and 44% for predicting no change", "least_change_taken_as_resolved": "22%"}, "refractive index": {"bar": "missed, with an error in a change of 11%, against a bar of 3.5% and 22% for predicting no change", "least_change_taken_as_resolved": "13%"}, "mean bond length": {"bar": "missed, with an error in a change of 2.7% among films, against a bar of 2% and 22% for predicting no change", "least_change_taken_as_resolved": "4%"}, "mean coordination number": {"bar": "missed, with an error in a change of 13% (15% among films), against a bar of 10% and 69% for predicting no change", "least_change_taken_as_resolved": "17%"}}, "failed": {"Tauc gap, between like materials": "an error in a change of 29%, against a bar of 9% and 24% for predicting no change"}}, "atoms_in_the_cell": {"As": 30, "Te": 73}, "density_g_per_cm3": 5.474, "mean_coordination": 2.427, "mean_bond_length_angstrom": 2.697, "formation_energy_ev_per_atom": 0.123, "failures": ["It gave no elastic constants. The learned potential, which proposes the ions' moves, kept sliding into other minima."], "structure_from_the_learned_potential": {"cubic_cell_side_angstrom": 14.964, "positions_angstrom": {"As": [[2.441, 14.028, 10.583], [5.373, 6.188, 13.044], [0.657, 0.696, 11.325], [2.2, 6.016, 11.186], [3.674, 4.223, 8.413], [11.101, 9.552, 1.085], [0.681, 12.136, 12.088], [1.906, 14.837, 4.488], [7.706, 6.893, 4.611], [11.151, 8.966, 9.53], [14.778, 0.995, 3.753], [1.448, 10.323, 9.879], [5.599, 5.404, 9.435], [3.375, 9.903, 11.383], [11.123, 14.762, 3.631], [5.742, 0.42, 11.345], [11.976, 8.923, 7.217], [11.189, 7.427, 2.388], [4.459, 7.033, 10.909], [3.378, 0.155, 2.52], [13.882, 5.219, 11.503], [9.17, 13.17, 3.871], [13.684, 1.309, 0.424], [2.406, 10.955, 13.416], [11.664, 4.371, 14.137], [4.997, 13.422, 3.549], [11.664, 3.253, 9.676], [13.645, 3.345, 13.105], [0.716, 2.092, 1.688], [9.098, 13.703, 6.313]], "Te": [[12.631, 4.861, 4.582], [5.063, 11.772, 10.693], [13.674, 10.851, 7.739], [5.924, 7.449, 2.703], [13.346, 7.476, 3.894], [2.859, 3.327, 10.762], [8.162, 2.984, 0.43], [11.147, 8.345, 13.698], [9.096, 11.202, 7.173], [11.954, 12.942, 13.937], [12.307, 0.876, 7.565], [8.325, 13.393, 11.793], [5.367, 5.077, 5.702], [8.455, 9.5, 1.538], [13.318, 11.167, 3.668], [1.875, 6.131, 8.389], [7.473, 3.76, 7.145], [7.069, 1.719, 5.227], [9.882, 11.37, 12.965], [4.916, 2.864, 0.177], [8.885, 7.953, 8.701], [1.939, 11.949, 1.929], [0.468, 14.298, 13.599], [2.312, 2.99, 13.985], [4.167, 2.624, 2.869], [5.806, 3.047, 11.865], [14.687, 4.54, 1.939], [0.648, 3.579, 5.579], [13.079, 6.567, 14.69], [12.386, 13.198, 5.435], [9.678, 8.759, 4.131], [1.726, 9.149, 2.016], [2.252, 5.854, 2.237], [10.801, 1.812, 5.374], [10.003, 0.039, 0.282], [0.236, 8.319, 11.041], [7.224, 14.61, 2.769], [13.357, 6.803, 7.91], [3.9, 14.566, 12.991], [7.92, 6.43, 12.347], [13.368, 10.858, 12.339], [8.704, 4.832, 3.416], [7.563, 14.073, 14.396], [0.979, 13.547, 8.172], [7.706, 8.963, 11.173], [0.939, 8.891, 14.214], [12.014, 1.69, 11.861], [2.017, 5.769, 14.007], [13.884, 14.277, 9.93], [11.191, 5.406, 6.926], [3.298, 11.779, 6.8], [14.256, 3.727, 9.355], [8.354, 5.791, 0.74], [4.816, 8.373, 14.464], [11.299, 5.552, 11.069], [4.184, 0.508, 9.22], [2.813, 1.82, 6.05], [4.637, 12.059, 1.32], [6.734, 10.878, 4.868], [5.86, 11.321, 7.905], [0.325, 10.244, 5.544], [8.56, 2.796, 12.6], [6.577, 14.402, 6.789], [5.611, 7.185, 7.46], [10.78, 11.592, 9.391], [8.485, 2.062, 9.494], [1.849, 6.02, 5.104], [6.922, 10.08, 13.948], [13.902, 14.147, 1.977], [11.897, 2.981, 1.523], [2.592, 9.162, 7.716], [4.581, 9.24, 4.382], [10.213, 14.925, 9.411]]}}, "structure_relaxed_by_dft": {"cubic_cell_side_angstrom": 15.194, "positions_angstrom": {"As": [[2.789, 14.568, 10.954], [5.282, 6.585, 13.245], [0.858, 0.876, 11.503], [2.267, 6.245, 11.342], [4.09, 4.432, 8.66], [11.161, 9.634, 1.102], [0.696, 12.408, 12.18], [2.226, 0.276, 4.538], [7.719, 6.863, 4.709], [11.273, 9.479, 9.568], [0.047, 1.284, 3.886], [1.499, 10.059, 10.032], [5.776, 5.95, 9.673], [3.083, 9.854, 11.982], [10.985, 13.683, 3.045], [6.06, 0.757, 11.667], [12.328, 9.227, 7.344], [11.215, 7.599, 2.556], [4.418, 7.532, 11.095], [3.577, 0.567, 2.453], [14.128, 4.941, 11.694], [8.649, 12.879, 3.577], [13.982, 1.169, 0.601], [2.026, 11.188, 13.884], [11.814, 4.122, 14.306], [5.06, 13.957, 3.425], [12.009, 3.12, 9.6], [13.74, 2.944, 13.203], [0.779, 2.218, 1.702], [8.968, 13.469, 6.008]], "Te": [[12.887, 5.006, 4.642], [4.847, 11.782, 11.845], [14.097, 11.183, 7.715], [6.071, 7.402, 2.734], [13.506, 7.679, 3.844], [3.13, 3.498, 11.156], [8.088, 2.805, 0.572], [11.257, 8.332, 13.974], [8.346, 11.111, 7.052], [12.082, 13.166, 14.145], [12.385, 0.688, 6.752], [8.427, 13.692, 12.07], [5.151, 5.163, 6.084], [8.514, 9.521, 1.556], [13.997, 10.852, 3.33], [1.974, 5.99, 8.614], [7.456, 3.644, 7.674], [7.237, 1.737, 5.59], [10.014, 11.64, 13.075], [5.172, 3.362, 0.062], [9.173, 7.948, 8.986], [2.177, 12.317, 2.043], [0.62, 14.593, 13.699], [2.4, 3.655, 14.105], [4.72, 2.866, 2.802], [6.227, 3.384, 12.053], [14.889, 4.608, 1.845], [0.734, 3.983, 5.619], [13.174, 6.433, 14.642], [11.748, 11.766, 4.75], [9.656, 8.717, 4.368], [1.777, 9.54, 2.064], [2.171, 6.006, 2.115], [11.068, 0.859, 4.356], [10.261, 0.022, 0.181], [0.206, 8.127, 11.188], [7.376, 15.061, 2.849], [13.501, 7.027, 8.201], [4.027, 0.17, 13.241], [7.855, 6.646, 12.736], [13.657, 11.088, 12.457], [8.922, 4.688, 3.923], [7.713, 14.349, 14.714], [1.479, 14.169, 8.17], [7.965, 9.045, 11.345], [0.036, 9.817, 14.86], [12.269, 1.372, 11.656], [1.722, 6.298, 14.093], [14.45, 14.751, 9.884], [11.466, 5.644, 6.94], [3.337, 11.947, 7.742], [14.686, 3.684, 9.454], [9.166, 5.325, 1.238], [4.875, 8.715, 14.751], [11.551, 5.206, 11.137], [4.526, 0.736, 9.533], [2.871, 2.189, 6.237], [4.834, 12.441, 1.279], [5.93, 11.127, 5.049], [5.774, 11.681, 9.196], [0.528, 10.512, 5.642], [8.847, 3.004, 13.092], [6.703, 14.529, 6.841], [5.893, 7.435, 7.491], [10.257, 11.867, 9.192], [9.049, 2.194, 9.61], [1.694, 6.443, 4.833], [7.186, 10.263, 14.26], [14.341, 14.45, 2.406], [12.13, 2.938, 1.514], [2.78, 8.775, 8.092], [4.527, 8.851, 4.566], [10.437, 15.161, 8.607]]}}, "run_times": ["melt and quench on a learned NEP in LAMMPS, and an anneal on PET-MAD-S 1.6, 6 runs (97 to 103 atoms): 761 to 1,151 s each on 4 vCPUs (AMD EPYC, Intel Xeon).", "r²SCAN+rVV10 relaxation in VASP, 6 runs (97 to 103 atoms): 1,340 to 4,421 s each on 16 vCPUs (AMD EPYC).", "a step, with no result, 4 runs: 81 to 141 s each on 16 vCPUs (AMD EPYC, Intel Xeon).", "r²SCAN+rVV10 elastic constants in VASP, 5 runs (97 to 103 atoms): 951 to 1,852 s each on 16 vCPUs (AMD EPYC, Intel Xeon).", "HSE06 levels in VASP, 4 runs (97 to 103 atoms): 187 to 306 s each on 16 vCPUs (AMD EPYC, Intel Xeon).", "r²SCAN optical spectrum in VASP, 4 runs (97 to 103 atoms): 492 to 1,099 s each on 16 vCPUs (AMD EPYC, Intel Xeon).", "r²SCAN+rVV10 elastic constants in VASP, with no result: 586 s on 16 vCPUs (AMD EPYC)."]}